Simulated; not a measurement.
{"formula": "Ca(AsF6)2", "space_group": "I-42d", "property": "second-order optical susceptibility", "method": {"name": "r²SCAN perturbation theory to third order, for the electrons at low frequency with the ions held", "program": "The DFT code, with our own scripts for the figures over directions", "known_error": "In our tests on 17 crystals with gaps over 1.5 eV in r²SCAN, a main entry was typically 15% from the one measured with infrared light and at worst 3 times it, in NaNO₂, and small entries were far rougher."}, "notes": ["The response has local fields but no excitons, and keeps r²SCAN's own gap, which is about 6.6 eV on its k-mesh, though a mesh can miss the band edges.", "d is half of χ⁽²⁾, in Voigt's notation with x, y and z along a, b and c. Symmetry, and Kleinman's at low frequency, gives the entries that aren't listed, and all change sign in the inverted crystal.", "A powder's d is Kurtz and Perry's root mean square over orientations, which ignores phase matching. The largest d is a size, without its sign.", "Miller's ratio is the powder's d over the cube of the mean linear susceptibility.", "A direction in square brackets is a lattice vector's.", "The remaining notes are on the crystal's structure and ground state.", "The gap of a halide in r²SCAN is typically 25 to 35% too narrow, by our tests."], "caution": "The crystal's structure or ground state is in some doubt; see the notes after the results.", "values": {"powder_d_pm_per_V": 0.01, "largest_d_with_pump_and_harmonic_polarised_alike_pm_per_V": 0.01, "light_polarised_for_that_d": "along [221]", "d_pm_per_V": {"d14": 0.01}, "refractive_indices_for_light_polarised": {"across c": 1.343, "along c": 1.362}, "miller_ratio_pm_per_V": 0.016}, "structure": {"cell": {"a": 7.779, "c": 15.618}, "sites": [["Ca", "4a", 0, 0, 0], ["As", "8c", 0, 0, 0.2197], ["F", "16e", 0.0413, 0.1459, 0.8643], ["F", "16e", 0.0454, 0.1538, 0.7069], ["F", "16e", 0.063, 0.2186, 0.2165]], "relaxed_in": "r²SCAN", "starting_structure": "a guess, made by putting other elements into another crystal's structure, and relaxing or resizing it with learned potentials"}, "ground_state": {"method": "r²SCAN", "program": "dft", "energy_above_hull_meV_per_atom": 0, "magnetic_order": "none"}, "notes_on_the_results": {"notes": ["The remaining notes are on the crystal's structure and ground state.", "Learned potentials relaxed some other structures of this formula and put them higher, and DFT didn't calculate them, so one may still be lower."]}, "run_times": {"this_property": ["r²SCAN DFPT Raman tensors and χ⁽²⁾ with their ground state (30 atoms, 2×2×2 k-mesh, 3×3×3 k-mesh for the density and further k-points of its own for the field's response): 65 s on 16 vCPUs (Intel Xeon)."]}}